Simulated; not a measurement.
{"series": "A molecule parts over two of the surface's atoms (the etchant: HCl; the proton's relay: none; the atoms to which its halves are drawn: a cation and As)", "what_changes": "the surface and its site", "about": "These values are gathered from the members' own records, and the series may have further members that aren't given here. A pair of members is compared in the methods that have both. The methods disagree on it if two put it in opposite orders, each by more than any stated margin, and it's otherwise too close to tell if one is within that margin. Signs are counted likewise. A percentage is null where the mean size is within the margin. Agreement between methods doesn't show that they're right.", "quantities": [{"quantity": "the adsorption energy, in eV", "methods_and_checks": ["Plane-wave PAW DFT on slabs in VASP 6.6.1, with no zero-point terms. A learned potential proposed the structures, r²SCAN+rVV10 converged them, and any other method is a single point on those. This sort of step hasn't been checked against measurements. Where 17 saddles from the same search were set against experiments, mostly for small molecules on silicon and metals, r²SCAN+rVV10's energy from the gas was off by 0.38 eV on average (70% of their mean size), and too low in 16. These checks, and any counts of repeated searches, are from calculations in our DFT code, another code. The quickest 26 of 28 steps that were searched afresh in both codes had the same sort of outcome, though in one a search found only a part of the path. Their r²SCAN+rVV10 barriers and other energies differed by a mean 0.018 eV (under 2%), and by at most 0.05 eV but for two reaction energies (0.13 and 0.28 eV), whose searches probably found different products. The other 2 weren't compared. RPBE has no dispersion term, so can put a state that dispersion binds, as it does a large adsorbed molecule, far too high. The methods' agreement is therefore also counted without it."], "members": [{"member": "bare GaAs(110); Ga and As", "note": "Its own record lists a doubt.", "r²SCAN+rVV10": -0.33, "HSE06-D3(BJ)": -0.36, "rev-vdW-DF2": -0.26, "RPBE": 0.1}, {"member": "bare InAs(110); In and As", "r²SCAN+rVV10": -0.57, "HSE06-D3(BJ)": -0.57, "rev-vdW-DF2": -0.5, "RPBE": -0.1}, {"member": "bare In₀.₅Ga₀.₅As(110); Ga and As", "note": "Its own record lists a doubt.", "r²SCAN+rVV10": -0.49, "HSE06-D3(BJ)": -0.52, "rev-vdW-DF2": -0.43, "RPBE": -0.02}, {"member": "bare In₀.₅Ga₀.₅As(110); In and As", "note": "Its own record lists a doubt.", "r²SCAN+rVV10": -0.53, "HSE06-D3(BJ)": -0.54, "rev-vdW-DF2": -0.47, "RPBE": -0.06}], "agreement": {"margin": 0.03, "all methods but RPBE": {"on_each_member's_sign": {"agree": 4, "disagree": 0}, "on_each_pair's_order": {"agree": 4, "disagree": 0, "too_close_to_tell": 2}}, "all methods": {"on_each_member's_sign": {"agree": 2, "disagree": 1, "too_close_to_tell": 1}, "on_each_pair's_order": {"agree": 4, "disagree": 0, "too_close_to_tell": 2}}, "HSE06-D3(BJ) against r²SCAN+rVV10": {"on_each_member's_sign": {"agree": 4, "disagree": 0}, "on_each_pair's_order": {"agree": 4, "disagree": 0, "too_close_to_tell": 2}, "mean_difference": -0.0175, "mean_absolute_difference_as_percent_of_the_mean_size": 3.6, "mean_absolute_difference_in_changes_between_members_as_percent_of_their_mean_size": 14.5}, "rev-vdW-DF2 against r²SCAN+rVV10": {"on_each_member's_sign": {"agree": 4, "disagree": 0}, "on_each_pair's_order": {"agree": 5, "disagree": 0, "too_close_to_tell": 1}, "mean_difference": 0.065, "mean_absolute_difference_as_percent_of_the_mean_size": 13.5, "mean_absolute_difference_in_changes_between_members_as_percent_of_their_mean_size": 5.3}, "RPBE against r²SCAN+rVV10": {"on_each_member's_sign": {"agree": 2, "disagree": 1, "too_close_to_tell": 1}, "on_each_pair's_order": {"agree": 6, "disagree": 0}, "mean_difference": 0.46, "mean_absolute_difference_as_percent_of_the_mean_size": 95.8, "mean_absolute_difference_in_changes_between_members_as_percent_of_their_mean_size": 15.8}}}, {"quantity": "the reaction energy, in eV", "methods_and_checks": ["Plane-wave PAW DFT on slabs in VASP 6.6.1, with no zero-point terms. A learned potential proposed the structures, r²SCAN+rVV10 converged them, and any other method is a single point on those. This sort of step hasn't been checked against measurements. Where 17 saddles from the same search were set against experiments, mostly for small molecules on silicon and metals, r²SCAN+rVV10's energy from the gas was off by 0.38 eV on average (70% of their mean size), and too low in 16. These checks, and any counts of repeated searches, are from calculations in our DFT code, another code. The quickest 26 of 28 steps that were searched afresh in both codes had the same sort of outcome, though in one a search found only a part of the path. Their r²SCAN+rVV10 barriers and other energies differed by a mean 0.018 eV (under 2%), and by at most 0.05 eV but for two reaction energies (0.13 and 0.28 eV), whose searches probably found different products. The other 2 weren't compared. RPBE has no dispersion term, so can put a state that dispersion binds, as it does a large adsorbed molecule, far too high. The methods' agreement is therefore also counted without it."], "members": [{"member": "bare GaAs(110); Ga and As", "note": "Its own record lists a doubt. Its path ends as Cl (on 1 Ga) + H (on 1 As).", "r²SCAN+rVV10": -1.3, "HSE06-D3(BJ)": -1.34, "rev-vdW-DF2": -1.15, "RPBE": -0.73}, {"member": "bare InAs(110); In and As", "note": "Its path ends as Cl (on 1 In) + H (on 1 As). It's to the lowest product found, which is at another bond or site than the path. The path's own is -1.03 eV in r²SCAN+rVV10.", "r²SCAN+rVV10": -1.21, "HSE06-D3(BJ)": -1.24, "rev-vdW-DF2": -1.07, "RPBE": -0.69}, {"member": "bare In₀.₅Ga₀.₅As(110); Ga and As", "note": "Its own record lists a doubt. Its path ends as Cl (on 1 Ga) + H (on 1 As). It's to the lowest product found, which is at another bond or site than the path. The path's own is -1.11 eV in r²SCAN+rVV10.", "r²SCAN+rVV10": -1.31, "HSE06-D3(BJ)": -1.35, "rev-vdW-DF2": -1.16, "RPBE": -0.75}, {"member": "bare In₀.₅Ga₀.₅As(110); In and As", "note": "Its own record lists a doubt. Its path ends as Cl (on 1 In) + H (on 1 As). It's to the lowest product found, which is at another bond or site than the path. The path's own is -1.14 eV in r²SCAN+rVV10.", "r²SCAN+rVV10": -1.25, "HSE06-D3(BJ)": -1.28, "rev-vdW-DF2": -1.1, "RPBE": -0.69}], "agreement": {"margin": 0.03, "all methods but RPBE": {"on_each_member's_sign": {"agree": 4, "disagree": 0}, "on_each_pair's_order": {"agree": 4, "disagree": 0, "too_close_to_tell": 2}}, "all methods": {"on_each_member's_sign": {"agree": 4, "disagree": 0}, "on_each_pair's_order": {"agree": 4, "disagree": 0, "too_close_to_tell": 2}}, "HSE06-D3(BJ) against r²SCAN+rVV10": {"on_each_member's_sign": {"agree": 4, "disagree": 0}, "on_each_pair's_order": {"agree": 5, "disagree": 0, "too_close_to_tell": 1}, "mean_difference": -0.035, "mean_absolute_difference_as_percent_of_the_mean_size": 2.8, "mean_absolute_difference_in_changes_between_members_as_percent_of_their_mean_size": 11.4}, "rev-vdW-DF2 against r²SCAN+rVV10": {"on_each_member's_sign": {"agree": 4, "disagree": 0}, "on_each_pair's_order": {"agree": 4, "disagree": 0, "too_close_to_tell": 2}, "mean_difference": 0.148, "mean_absolute_difference_as_percent_of_the_mean_size": 11.6, "mean_absolute_difference_in_changes_between_members_as_percent_of_their_mean_size": 8.6}, "RPBE against r²SCAN+rVV10": {"on_each_member's_sign": {"agree": 4, "disagree": 0}, "on_each_pair's_order": {"agree": 4, "disagree": 0, "too_close_to_tell": 2}, "mean_difference": 0.552, "mean_absolute_difference_as_percent_of_the_mean_size": 43.6, "mean_absolute_difference_in_changes_between_members_as_percent_of_their_mean_size": 42.9}}}]}